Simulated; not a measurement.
{"what": "the Hf 4f XPS line, atom by atom", "series": ["the Hf 4f line in this stack, by the atom's bonds and depth, with typical atoms of the commonest and the most unlike bondings"], "stack": "HfO₂/SiO₂ on Si(001) (model 2)", "model": "The clean cell has 289 atoms and is 10.9 × 10.9 Å in the plane. It repeats 16 Å of Si, 6 Å of amorphous SiO₂, 11 Å of amorphous HfO₂ and 6 Å of amorphous SiO₂, with no vacuum. The cell is a periodic stack of 16 Å of Si(001), at its own r²SCAN lattice in the plane, and 11 Å of amorphous HfO₂, of about 9.3 g/cm³, with 6 Å of amorphous SiO₂ between them on each side. The channel's two faces have 24 Si–O and 4 Si–H bonds, and 2 Si–Si between their own atoms. The film has just enough oxygen to close every shell. The learned potentials NEP89 and PET-MAD melted the film and cooled it over about 160 ps, with restraints that kept the faces' chosen bonds, the layers and a small dipole, and kept it from crystallising. It was chosen from several such quenches for a clean gap and a weak field in the channel, in r²SCAN. r²SCAN made and undid 48 defects in it, to let it settle, and relaxed its atoms and its period. A real interface has many local structures, and this is only one model. The disorder of so small a cell leaves a built-in field of about 0.6 V/nm in the film, in HSE06, which shifts its levels with depth.", "method": "XPS binding energies by ΔSCF in VASP 6.6.1, with plane waves to 420 eV and PAW potentials, in the screened hybrid HSE06, the meta-GGA r²SCAN and the GGA PBEsol, each self-consistent. A binding energy is the total energy with one core electron taken from one atom, less the ground state's, with the atoms held. The valence electrons relax about the hole. The hole is spherical and has no spin, and the other core electrons are frozen, so there are no multiplets, spin–orbit splittings, satellites or widths. The structures were relaxed beforehand in our DFT code's HSE06. The runs have the one k-point (¼, ¼, ¼). The electron leaves the cell, and the hole's periodic images are removed by this study's own solution of Komsa and Pasquarello's model, with the layers' calculated optical permittivities. That leaves a lone hole at its nearest interface, with the thick layer on each side going on for ever, and with any layer of under 8.5 Å between them as it is. No layer has free carriers. The PAW files are H, Hf_sv_GW, O and Si_GW. VASP's warning from BRMIX comes once, as a charged cell's run starts from neutral atoms' densities, and is harmless there. Where mixing didn't settle, a run went on by direct minimisation, and any error from FEXCP is that first try's.", "known_errors": "Against measurements, this study's HSE06 values (r²SCAN's at metals) were off on average by 0.32 eV (28.4%) in 55 shifts of atoms at interfaces or defects (with the right sign in 50 of the 51 of 0.3 eV or more), 0.33 eV (12.1%) in 16 shifts between layers (with the right sign in 16 of the 16 of 0.3 eV or more) and 0.42 eV (42% of a typical shift of 1 eV) in 38 lines counted from another element's or from a metal's Fermi level. Our marks are 25% with nine right signs in ten for each of the first two groups, and 0.5 eV for the third. By those, the first misses. Without GeO₂'s values, whose miss led us to change Ge's PAW file, the first group was 0.29 eV (26.6%) off, and the first misses. 49 more measured values have no calculated one. A measured peak's assignment to a bonding is itself often inferred, and some were measured on another shell, as Ga's and Ge's 3d. As a test of the frozen core, HSE06's shifts between gas molecules were set against all-electron ΔSCF in PySCF: Hf 4f was, on average over 3 shifts, 0.29 eV (21%) too large. In r²SCAN, a cell of twice the area moved six shifts in three clean stacks by up to 0.04 eV (4% of a shift of 1 eV), and a 4 × 4 mesh of k-points by up to 0.01. A shift between two layers includes this model's interface dipole. Its error can only be judged from the band offsets, which have the functional's own error too. In our DFT code's HSE06 its barrier for holes from Si into amorphous SiO₂, as a mean over its interfaces, is 0.63 eV (14%) under the median of 4 laboratories' measurements. In our DFT code's HSE06 its barrier for holes from amorphous HfO₂ into amorphous SiO₂, as a mean over its interfaces, is 0.32 eV (32%) under the median of 2 laboratories' measurements.", "notes": ["A hole and its periodic images can pull an empty level under the filled ones, and the lowest state then has electrons in that level, which sudden photoemission need not put there. Where that happened or was likely, or the run didn't settle, the value is instead that of the state which direct minimisation reaches from the ground state's orbitals, with no empty bands, of which VASP warns. That is so in HSE06, r²SCAN and PBEsol for Hf161, Hf188, Hf197, Hf231, Hf271, Hf148 and Hf258."], "conventions": "A shift is positive where the binding energy is higher, and counts from a layer's mean line in the clean stack: Hf 4f from that of the amorphous HfO₂. A mean line is that of the layer's regular inner atoms, with their mean initial state and the mean screening of up to three of them. A shift's initial-state part is that of the core's Kohn–Sham level in the ground state, and its final-state part is the rest, which comes from how the hole is screened. Each binding energy is calculated as a difference from the same line in a gas. A shift uses no measured value. The valence edge of Si is its bulk's, at the layer's middle in the clean stack, in each functional's own bands, and a crystal's includes spin–orbit coupling. Its distance from this cell's last filled level is our DFT code's, with r²SCAN's for PBEsol. A measurement from the Fermi level is higher by that level's height over the edge. An IAO charge is an atom's charge in our DFT code's intrinsic atomic orbitals, in HSE06, without the hole. Atoms keep their numbers in the clean stack. A depth counts from the plane that divides two layers, which an interface's own atoms can lie on either side of. Interface 1 is the upper (001) face of Si under SiO₂. Interface 2 is the first interface of SiO₂ with HfO₂. Interface 3 is the second interface of SiO₂ with HfO₂. Interface 4 is the lower (001) face of Si under SiO₂.", "mean_lines": [{"line": "Hf 4f", "layer": "amorphous HfO₂", "inner_atoms": 16, "of_which_a_hole_counts_in_the_mean": 3, "shift_eV": "the zero", "Hf 4f binding energy from the valence edge of Si, less that of gaseous HfF₄ from the vacuum, eV": {"HSE06": -8.55, "r²SCAN": -8.24, "PBEsol": -8.14}, "standard_deviation_of_their_initial_state_shifts_in_PBEsol_eV": 0.25, "slope_of_the_layer's_initial_state_shifts_along_z_in_PBEsol_eV_per_nm": -0.56, "part of the line that is screening by the other layers, in the continuum model, eV": 0.01}], "atoms_with_a_hole": [{"atom": "Hf231", "place": "0.5 Å into the amorphous SiO₂ from interface 2", "bonds_angstrom": {"O278": 1.922, "O220": 1.967, "O152": 2.047, "O238": 2.124, "O160": 2.192}, "iao_charge": 1.65, "Hf 4f shift, eV": {"HSE06": 0.85, "r²SCAN": 0.82, "PBEsol": 0.8}, "parts_of_PBEsol's_shift_eV": {"initial_state": 0.53, "final_state": 0.27}}, {"atom": "Hf271", "place": "0.5 Å into the amorphous SiO₂ from interface 2", "bonds_angstrom": {"O180": 2.005, "O127": 2.067, "O153": 2.104, "O210": 2.191, "O209": 2.204, "O249": 2.313, "O199": 2.408}, "iao_charge": 1.65, "Hf 4f shift, eV": {"HSE06": 1.09, "r²SCAN": 1.06, "PBEsol": 1.0}, "parts_of_PBEsol's_shift_eV": {"initial_state": 0.87, "final_state": 0.13}}, {"atom": "Hf148", "place": "1.7 Å into the amorphous HfO₂ from interface 2", "bonds_angstrom": {"O128": 1.982, "O230": 1.999, "O175": 2.055, "O143": 2.163, "O251": 2.28, "O219": 2.3, "O278": 2.406}, "iao_charge": 1.58, "Hf 4f shift, eV": {"HSE06": 0.18, "r²SCAN": 0.18, "PBEsol": 0.16}, "parts_of_PBEsol's_shift_eV": {"initial_state": 0.09, "final_state": 0.07}}, {"atom": "Hf188", "place": "3.9 Å into the amorphous HfO₂ from interface 2", "bonds_angstrom": {"O240": 2.046, "O164": 2.064, "O219": 2.066, "O211": 2.067, "O289": 2.076, "O154": 2.224}, "iao_charge": 1.51, "Hf 4f shift, eV": {"HSE06": 0.02, "r²SCAN": 0.01, "PBEsol": 0.0}, "parts_of_PBEsol's_shift_eV": {"initial_state": -0.01, "final_state": 0.01}}, {"atom": "Hf197", "place": "4.2 Å into the amorphous HfO₂ from interface 2", "bonds_angstrom": {"O184": 1.989, "O149": 2.046, "O140": 2.052, "O171": 2.077, "O144": 2.115, "O138": 2.153}, "iao_charge": 1.5, "Hf 4f shift, eV": {"HSE06": -0.26, "r²SCAN": -0.25, "PBEsol": -0.26}, "parts_of_PBEsol's_shift_eV": {"initial_state": -0.27, "final_state": 0.01}}, {"atom": "Hf161", "place": "4.2 Å into the amorphous HfO₂ from interface 2", "bonds_angstrom": {"O208": 2.024, "O137": 2.056, "O289": 2.059, "O135": 2.07, "O164": 2.211, "O156": 2.339, "O186": 2.786}, "iao_charge": 1.58, "Hf 4f shift, eV": {"HSE06": 0.36, "r²SCAN": 0.34, "PBEsol": 0.33}, "parts_of_PBEsol's_shift_eV": {"initial_state": 0.35, "final_state": -0.02}}, {"atom": "Hf258", "place": "1.2 Å into the amorphous HfO₂ from interface 3", "bonds_angstrom": {"O187": 1.959, "O205": 2.073, "O169": 2.083, "O193": 2.099, "O223": 2.127, "O195": 2.19}, "iao_charge": 1.59, "Hf 4f shift, eV": {"HSE06": -0.24, "r²SCAN": -0.2, "PBEsol": -0.16}, "parts_of_PBEsol's_shift_eV": {"initial_state": -0.31, "final_state": 0.15}}], "agreement_of_the_functionals_on_those_shifts": {"margin": 0.1, "all methods": {"on_each_atom's_sign": {"agree": 6, "disagree": 0, "too_close_to_tell": 1}, "on_each_pair's_order": {"agree": 20, "disagree": 0, "too_close_to_tell": 1}}, "r²SCAN against HSE06": {"on_each_atom's_sign": {"agree": 6, "disagree": 0, "too_close_to_tell": 1}, "on_each_pair's_order": {"agree": 20, "disagree": 0, "too_close_to_tell": 1}, "mean_difference": -0.00571, "mean_absolute_difference_as_percent_of_the_mean_size": 4.7, "mean_absolute_difference_in_changes_between_atoms_as_percent_of_their_mean_size": 4.7}, "PBEsol against HSE06": {"on_each_atom's_sign": {"agree": 6, "disagree": 0, "too_close_to_tell": 1}, "on_each_pair's_order": {"agree": 20, "disagree": 0, "too_close_to_tell": 1}, "mean_difference": -0.0186, "mean_absolute_difference_as_percent_of_the_mean_size": 9.7, "mean_absolute_difference_in_changes_between_atoms_as_percent_of_their_mean_size": 9.4}}, "PBEsol's initial-state shifts of all the Hf atoms, with no hole": [{"layer": "amorphous HfO₂", "bonded_to": "five O", "atoms": 1, "mean_eV": 0.53}, {"layer": "amorphous HfO₂", "bonded_to": "six O", "atoms": 17, "mean_eV": -0.07, "range_eV": [-0.67, 0.58]}, {"layer": "amorphous HfO₂", "bonded_to": "seven O", "atoms": 15, "mean_eV": 0.26, "range_eV": [-0.21, 0.87]}], "median minutes for one hole on 32 CPUs, with each functional starting from the last one's orbitals": {"PBEsol": 2.7, "r²SCAN": 6.3, "HSE06": 256.6}, "run_times": ["single points of the ground state in VASP, in PBEsol, then r²SCAN, then HSE06 (289 atoms): 5,126 s on 32 vCPUs (AMD EPYC).", "single points with a core hole and no empty bands in VASP, from PBEsol's ground state, in PBEsol, then r²SCAN, then HSE06, 7 runs (289 atoms): 14,599 to 22,789 s each on 32 vCPUs (AMD EPYC, Intel Xeon).", "single points with a core hole and no empty bands in VASP, from PBEsol's ground state, in PBEsol, then r²SCAN (289 atoms): 1,980 s on 32 vCPUs (Intel Xeon)."]}